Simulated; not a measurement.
{"formula": "Na3Mn2PaTe6", "space_group": "C2/m", "property": "effective masses", "method": {"name": "r²SCAN+rVV10 without spin–orbit coupling or phonons, as the bare bands' conductivity masses, averaged over each edge's carriers at 300 K", "program": "The DFT code and BoltzTraP2 26.3.1"}, "notes": ["A carrier's mass is the harmonic mean over directions.", "The distance to the next band is the least at one k-point, among the states within 0.1 eV of the edge.", "The moments are held in their order, which a real crystal may have lost at 300 K. Another order, even of nearly the same energy, can halve or double a heavy mass.", "Values are capped at 50 mₑ. A heavier mass is only rough, and the interpolation's noise can make it far too light.", "In reality an actinide's 5f bands are much changed by spin–orbit coupling and by correlation, which are left out, so the figures for any edge that is made of them are only a rough guide.", "Coordinates of k are in the reciprocal axes of the conventional cell.", "The remaining notes are on the crystal's structure and ground state.", "Few compounds of Pa have been made, so a missing competing phase is likelier than usual.", "Without a U, the gap in r²SCAN+rVV10 of a compound with moments on an open d shell can be several times too narrow.", "With spin–orbit coupling a gap in r²SCAN+rVV10 is usually too narrow, so it needn't be nearer the real one than the gap without.", "r²SCAN+rVV10 can choose the wrong magnetic order, or give one to a crystal that really has none."], "caution": "Some of these results are doubtful; see the notes after them.", "values": {"electron_mass_mₑ": "over 50", "electron_masses_by_direction_mₑ": {"along b": "over 50", "at 20° from a": "over 50", "at 20° from the normal to the ab plane": "over 50"}, "electron_density_of_states_mass_mₑ": 23, "effective_density_of_conduction_states_at_300_K_per_cm3": 2.7e+21, "conduction_bottom_at": "zone-boundary point k = (0, 1, 0.5)", "distance_to_the_next_conduction_band_of_its_spin_eV": 0.08, "hole_mass_mₑ": 1.2, "hole_masses_by_direction_mₑ": {"along b": 0.78, "at 10° from [101]": 0.88, "at 14° from [10−1]": 6.3}, "hole_density_of_states_mass_mₑ": 1.5, "effective_density_of_valence_states_at_300_K_per_cm3": 4.7e+19, "valence_top_at": "zone-boundary point k = (0, 1, 0)", "distance_to_the_next_valence_band_of_its_spin_eV": 0.1}, "structure": {"cell": {"a": 7.346, "b": 12.708, "c": 7.816, "beta": 108.27}, "sites": [["Na", "2a", 0, 0, 0], ["Na", "4g", 0, 0.337, 0], ["Mn", "4h", 0, 0.1674, 0.5], ["Pa", "2d", 0, 0.5, 0.5], ["Te", "4i", 0.2329, 0, 0.7231], ["Te", "8j", 0.2452, 0.3295, 0.7253]], "relaxed_in": "r²SCAN+rVV10", "starting_structure": "a calculated one from the Alexandria database"}, "ground_state": {"method": "r²SCAN+rVV10", "program": "dft", "energy_above_hull_meV_per_atom": 8, "magnetic_order": "antiferromagnetic"}, "notes_on_the_results": {"notes": ["Electrons, whose edge lies at the zone-boundary point k = (0, 1, 0.5): 110 mₑ along b, 120 at 20° from a and 190 at 20° from the normal to the ab plane, with a harmonic mean of 130. Their density-of-states mass, with all bands and valleys, is 22.7 mₑ. At the edge's own wavevector, the next band of its spin lies 0.19 eV higher. Among the states within 0.1 eV of the edge, that vertical distance falls to about 0.08 eV.", "The gap of these bands, 0.91 eV, is well under HSE06's, 1.73, so their edges may be other states than the real ones, or have other shapes."], "on_the_method": {"known_error": "We have no test on magnets or on bands as narrow as its electrons', whose masses depend strongly on the functional, and whose real carriers often hop as small polarons."}}, "run_times": {"this_property": ["r²SCAN+rVV10 single point with band energies, 5 runs (12 atoms, 5×5×5 k-mesh, spin-polarised): from 60 s (bands at 53 k-points) to 2.7 min (bands at 264 k-points) on 16 vCPUs (Intel Xeon), summing to 9.1 min.", "BoltzTraP2, band interpolation and Boltzmann transport (12 atoms, 18 bands, 571 irreducible k-points): 8 s on 4 vCPUs (Intel Xeon).", "Together these used 2.4 vCPU-hours."]}}